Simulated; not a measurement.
{"formula": "SrZnB2O5", "space_group": "C2", "property": "Bader charges", "method": {"name": "r²SCAN, with Bader's analysis of the density", "program": "our DFT code", "known_error": "In our tests on over 100 crystals, our DFT code's and VASP's mean charges of an element differed by 0.01 e in the median, and by about 0.3 e at most, in perchlorates, where our DFT code's match a calculation with all the electrons."}, "notes": ["Sites are numbered by element in the order of the structure's list, and are given only where an element's atoms differ by 0.05 e or more.", "A Bader charge is not an oxidation state: in a salt it's usually smaller, and in an alloy it also counts how the atoms share the space.", "Our own script averages the atoms' charges, and gives any maximum of the density on a bond between two like atoms of a non-metal or metalloid to those atoms.", "The remaining notes are on the crystal's structure and ground state.", "The gap in r²SCAN is typically 20 to 30% too narrow, by our tests."], "structure": {"cell": {"a": 6.214, "b": 9.062, "c": 3.816, "beta": 98.05}, "sites": [["Sr", "2a", 0, 0, 0], ["Zn", "2b", 0, 0.4157, 0.5], ["B", "4c", 0.1789, 0.7046, 0.3702], ["O", "2b", 0, 0.7716, 0.5], ["O", "4c", 0.1991, 0.2922, 0.8123], ["O", "4c", 0.226, 0.5591, 0.4235]], "relaxed_in": "r²SCAN", "starting_structure": "a calculated one, made by putting other elements into a structure from the Materials Project or the Crystallography Open Database and relaxing it with the learned potential PET-OMat"}, "values": {"mean_charges_e": {"Sr": 1.68, "Zn": 1.35, "B": 2.41, "O": -1.57}, "charges_of_unlike_sites_e": {"O1": -1.66, "O2": -1.54, "O3": -1.56}, "mean_basin_volumes_Å3": {"Sr": 16.6, "Zn": 11.0, "B": 1.6, "O": 15.1}}, "ground_state": {"method": "r²SCAN", "program": "our DFT code", "energy_above_hull_meV_per_atom": 23, "magnetic_order": "none"}, "run_times": {"this_property": ["Our DFT code, r²SCAN single point with Bader charges (9 atoms, 360 k-points): 21 s on 4 vCPUs (AMD EPYC)."]}}